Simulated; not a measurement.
{"formula": "Y9Pt13", "space_group": "C2/m", "property": "relaxed structure and formation energy", "method": {"name": "r²SCAN", "program": "our DFT code", "known_error": "On alloys and other crystals with few anions or none in our tests, it missed measured formation enthalpies by 0.05 eV per atom and volumes by 1.5% on average. Its competing phases and elements may have used any of our builds. Put on one zero, their energies agreed within 0.13 meV per atom in nine of ten, but about one magnetic run in fifty ended in another state."}, "notes": ["A learned potential took the relaxation's first steps, and DFT finished it. No distortion of lower symmetry was looked for, except any that an order of spins or orbitals brings, so the crystal may be unstable against one.", "The values with spin–orbit coupling rest on a further run, with no atom moved. All the others leave it out. In our tests on six compounds, our DFT code and VASP differed by 0.01 eV per atom on average in the coupling's effect on the formation energy.", "The hull is built from a list of measured and predicted phases of these elements, in the same method. Most of those were relaxed by a learned potential and then loosely by DFT, which in a few left the potential's cell as it was.", "In our tests the cohesive energies of 22 transition metals missed by 0.4 eV per atom on average, and a compound carries its elements' errors in proportion.", "The states at the Fermi level are averaged over about 0.1 eV.", "A label such as Y1 counts that element's sites, in the structure's order.", "The formation energy is relative to hcp Y (ferromagnetic in r²SCAN, unlike the real metal; the moments lower that metal by about 40 meV per Y atom) and fcc Pt.", "Our list of phases has no other structure of this formula, so none was compared."], "values": {"formation_energy_eV_per_atom": -1.23, "energy_above_hull_meV_per_atom": 49, "cohesive_energy_eV_per_atom": 6.27, "band_gap_eV": 0.0, "states_at_fermi_level_per_eV_per_atom": 0.34, "unenhanced_sommerfeld_coefficient_mJ_per_K2_per_mol_of_atoms": 0.8, "density_g_per_cm3": 12.42, "volume_Å3_per_atom": 20.27, "magnetic_order": "none", "formation_energy_with_spin_orbit_eV_per_atom": -1.182, "band_gap_with_spin_orbit_eV": 0.0, "states_at_fermi_level_with_spin_orbit_per_eV_per_atom": 0.37, "dimensions_of_bonding": 3, "is_polar": false, "nearest_neighbours_Å": {"Y–Pt": 2.83, "Pt–Pt": 2.88}, "neighbours": {"Y1": "8 Pt (4 at 2.83, 2 at 2.88 and 2 at 3.11 Å) and 6 Y (2 at 3.41 and 4 at 3.49 Å)", "Y2": "8 Pt (7 at 2.83 to 2.96 and 1 at 3.61 Å) and 4 Y (1 at 3.41, 1 at 3.61 and 2 at 3.70 Å)", "Y3": "10 Pt at 2.84 to 3.14 Å", "Y4": "9 Pt at 2.86 to 3.22 Å and 2 Y at 3.49 and 3.70 Å", "Pt1": "6 Pt (2 at 2.89 and 4 at 2.92 Å) and 6 Y (4 at 3.05 and 2 at 3.14 Å)", "Pt2": "6 Pt (2 at 2.88, 2 at 3.04 and 2 at 3.27 Å) and 6 Y (2 at 2.92, 2 at 3.06 and 2 at 3.10 Å)", "Pt3": "6 Pt (2 at 2.88, 2 at 3.11 and 2 at 3.39 Å) and 6 Y (2 at 2.91, 2 at 2.92 and 2 at 3.03 Å)", "Pt4": "7 Y at 2.88 to 3.61 Å and 6 Pt at 2.89 to 3.10 Å", "Pt5": "6 Y at 2.83 to 3.11 Å and 5 Pt (1 at 2.97, 2 at 3.04 and 2 at 3.11 Å)", "Pt6": "6 Y at 2.83 to 2.96 Å and 6 Pt at 2.92 to 3.44 Å"}, "lowest_mixture_of_other_formulas": [{"formula": "Y3Pt4", "space_group": "R-3", "share_of_atoms": 0.795, "formation_energy_eV_per_atom": -1.296, "structure_is_by_analogy": true}, {"formula": "YPt2", "space_group": "Cmcm", "share_of_atoms": 0.204, "formation_energy_eV_per_atom": -1.216, "structure_is_from": "our own calculations"}], "energy_above_that_mixture_meV_per_atom": 49}, "structure": {"cell": {"a": 11.525, "b": 9.206, "c": 10.114, "beta": 123.79}, "sites": [["Y", "2a", 0, 0, 0], ["Y", "4i", 0.0622, 0, 0.3712], ["Y", "4i", 0.4642, 0, 0.6689], ["Y", "8j", 0.2376, 0.2838, 0.1914], ["Pt", "2b", 0, 0.5, 0], ["Pt", "4f", 0.25, 0.25, 0.5], ["Pt", "4h", 0, 0.25, 0.5], ["Pt", "4i", 0.2589, 0, 0.0191], ["Pt", "4i", 0.2846, 0, 0.3285], ["Pt", "8j", 0.037, 0.2442, 0.8568]], "relaxed_in": "r²SCAN", "before_relaxation": {"source": "a calculated one from the Open Quantum Materials Database", "space_group": "C2/m", "cell": {"a": 11.576, "b": 9.306, "c": 10.115, "beta": 124.67}, "sites": [["Y", "2a", 0, 0, 0], ["Y", "4i", 0.0617, 0, 0.3753], ["Y", "4i", 0.4639, 0, 0.6687], ["Y", "8j", 0.2353, 0.2848, 0.1888], ["Pt", "2b", 0, 0.5, 0], ["Pt", "4f", 0.25, 0.25, 0.5], ["Pt", "4h", 0, 0.252, 0.5], ["Pt", "4i", 0.2566, 0, 0.0156], ["Pt", "4i", 0.2807, 0, 0.3248], ["Pt", "8j", 0.0331, 0.241, 0.8482]]}}, "notes_on_the_results": {"notes": ["The YPt₂ in the mixture lies 45 meV per atom below a measured form, which is in space group Fd-3m (COD 2310882).", "The relaxed crystal is itself among the listed phases, one from OQMD.", "No lower state came from starting with parallel spins."]}, "run_times": {"relaxation_and_ground_state": ["The learned potential PET-MAD, first guess at the structure, which DFT may not use (22 atoms): 10 s on 4 vCPUs (AMD EPYC).", "Our DFT code, r²SCAN single point, 5 runs (22 atoms): from 20 s (75 k-points, spin-polarised, light settings) to 49 s (216 k-points) on 16 vCPUs (Intel Xeon), summing to 2.5 min.", "Our DFT code, r²SCAN relaxation (22 atoms, 100 k-points, 5 steps): 59 s on 16 vCPUs (Intel Xeon).", "Our DFT code, r²SCAN single point with band energies (22 atoms, 120 k-points, bands at 170 k-points): 95 s on 16 vCPUs (Intel Xeon).", "Our DFT code, r²SCAN single point with density of states (22 atoms, 45 k-points, 360-point k-mesh for the density of states): 37 s on 16 vCPUs (Intel Xeon).", "Our DFT code, r²SCAN+SOC single point with density of states (22 atoms, 45 k-points, 360-point k-mesh for the density of states): 2.0 min on 16 vCPUs (Intel Xeon).", "Together these used 2.1 vCPU-hours."]}}